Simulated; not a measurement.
{"formula": "HfPtSn", "space_group": "F-43m", "property": "elastic stiffness", "method": {"name": "r²SCAN, from the stresses under strains of about 1% with the atoms relaxed, at 0 K", "program": "dft", "known_error": "In our tests of r²SCAN on semiconductors and insulators without moments, the bulk modulus was typically 6% from the measured one (167 crystals), and the shear modulus 4%, mostly too high (57)."}, "notes": ["The constants are the independent ones, in Voigt's notation.", "The first three moduli are a polycrystal's, as Hill's means of Reuss's and Voigt's bounds, and they give the sound speeds and the Debye temperature. The hydrostatic bulk modulus is a single crystal's, in the limit of zero pressure. The minimum conductivity is Cahill's estimate of what vibrations alone would carry in the same solid fully disordered, at high temperature, and isn't the crystal's.", "An elastically stable crystal can still have unstable vibrations.", "The values leave out spin–orbit coupling.", "The remaining notes are on the crystal's structure and ground state.", "In an intermetallic compound, boride, carbide or silicide of a transition metal, the gap in r²SCAN can be too wide as well as too narrow.", "With spin–orbit coupling a gap in r²SCAN is usually too narrow, so it needn't be nearer the real one than the gap without."], "values": {"bulk_modulus_GPa": 153, "shear_modulus_GPa": 73.5, "young_modulus_GPa": 190, "poisson_ratio": 0.29, "elastically_stable": true, "elastic_constants_GPa": {"C11": 235, "C12": 113, "C44": 82.9}, "density_g_per_cm3": 12.8, "hydrostatic_bulk_modulus_GPa": 153, "bulk_modulus_bounds_GPa": [153, 153], "shear_modulus_bounds_GPa": [72.7, 74.3], "universal_anisotropy_index": 0.11, "bulk_over_shear_modulus": 2.09, "young_moduli_along_x_y_z_GPa": [163, 163, 163], "linear_compressibilities_along_x_y_z_per_TPa": [2.17, 2.17, 2.17], "longitudinal_sound_speed_km_per_s": 4.43, "transverse_sound_speed_km_per_s": 2.4, "mean_sound_speed_km_per_s": 2.67, "debye_temperature_K": 287, "minimum_lattice_thermal_conductivity_W_per_m_K": 0.67}, "structure": {"cell": {"a": 6.344}, "sites": [["Hf", "4a", 0, 0, 0], ["Pt", "4c", 0.25, 0.25, 0.25], ["Sn", "4b", 0.5, 0.5, 0.5]], "relaxed_in": "r²SCAN", "starting_structure": "a calculated one from the Open Quantum Materials Database"}, "ground_state": {"method": "r²SCAN", "program": "dft", "energy_above_hull_meV_per_atom": 0, "magnetic_order": "none"}, "run_times": {"this_property": ["r²SCAN relaxation in a fixed cell for the elastic constants, 2 runs (3 atoms, 7×7×7 k-mesh): 14 s (3 steps) and 15 s (4 steps) on 4 vCPUs (AMD EPYC)."]}}